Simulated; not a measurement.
{"formula": "InGaN2", "space_group": "I-42d", "property": "point defect", "of": {"defect": "interstitial H"}, "method": {"name": "HSE06 supercell at one k-point, with the atoms held where r²SCAN left them after a search in PBEsol, and corrected for its size", "program": "VASP 6.6.1, with our DFT code for the band gap and the permittivities, and pydefect 0.10.1 for the correction", "known_error": "Hydrogen's levels were 0.09 eV from measured ones on average in eight semiconductors."}, "notes": ["Charges from +1 to −1 were calculated, in a supercell of 64 atoms whose images lie 9.5 Å apart. There, at one mean-value k-point, away from Γ, VASP relaxed ten defect structures with PBEsol, and then, with r²SCAN, the best at each charge that the defect held. A relaxation stops, often at its first step in the second functional, once it is predicted to gain under 4 meV more in the first or 8 meV in the second, and that gain is counted. One that runs out of steps may have up to 50 meV left. The size correction (after Kumagai and Oba) uses a static permittivity of 12.0 to 12.3 by axis.", "Only its likeliest places were calculated, so a lower one may have been missed. Only the nearest neighbours are listed, so longer bonds may be left out.", "A shallow level's depth isn't the hybrid's own, since the model takes its mass and permittivity from the study in r²SCAN."], "caution": "Some of these results are doubtful; see the notes after them.", "values": {"host_band_gap_eV": 1.5, "stable_charges": [1, 0], "transition_levels": [{"charges": "+1/0", "above_valence_band_eV": 1.49, "below_conduction_band_eV": 0.01, "kind": "shallow donor"}]}, "structure": {"cell": {"a": 4.771, "c": 9.364}, "sites": [["In", "4a", 0, 0, 0], ["Ga", "4b", 0, 0, 0.5], ["N", "8d", 0.2863, 0.25, 0.125]], "relaxed_in": "r²SCAN", "starting_structure": "a calculated one from the Alexandria database"}, "ground_state": {"method": "r²SCAN", "program": "our DFT code", "energy_above_hull_meV_per_atom": 33, "magnetic_order": "none"}, "notes_on_the_results": {"notes": ["VASP then ran HSE06 on two of the defect's structures and on the perfect cell, with the atoms held. Those are the states that were stable in r²SCAN or might become so, and the hybrid hasn't tested any other charge. The valence-band top is the perfect cell's highest level, moved by r²SCAN's step from its k-point to the true top, and the gap of 1.5 eV is HSE06's by our DFT code.", "As the Fermi level rises through the gap, the defect's charge goes from +1 to 0. (+1/0) is shallow: no deeper state of its electron was found, and a hydrogen-like model with a calculated band mass of 0.11 free-electron masses binds it by roughly 0.01 eV. No negative state was found to be stable in the gap.", "Counting from the valence-band top, the study from r²SCAN's energies, in the same gap, has (+1/0) shallow, about 0.01 eV from the conduction-band bottom by a hydrogen-like model.", "At a charge of +1, it has 1 N at 1.04 Å.", "In HSE06 some of the charge is in a band at a charge of 0, so that state is left out.", "These further numbers aren't settled. A state at a charge of 0 isn't counted, since some of the charge is in a band. If it is counted, then by HSE06's own states, at +1 and 0, (+1/0) lies 0.89 eV inside the conduction band. The energy of so spread an electron depends on the cell. At its one k-point, the perfect crystal's lowest empty level lies 1.24 eV above the conduction-band bottom, and the electron gains up to 0.15 eV by exchange with itself.", "The remaining notes are on the crystal's structure and ground state.", "At its size, the gap in r²SCAN is typically 20 to 40% too narrow, by our tests, and can be under half the real one."]}, "run_times": {"this_property": ["Our DFT code, r²SCAN single point (8 atoms, 5×5×5 k-mesh): 7 s on 4 vCPUs (AMD EPYC).", "Our DFT code, HSE06 single point (8 atoms, 147 k-points): 8.5 min on 16 vCPUs (AMD EPYC).", "Our DFT code, r²SCAN single point with band energies (8 atoms, 6×6×6 k-mesh, bands at 4 k-points): 8 s on 4 vCPUs (AMD EPYC).", "Our DFT code, r²SCAN DFPT Γ-point phonons, permittivity and Born charges with their ground state (8 atoms, 400 k-points, further k-points of its own for the field's response): 30 s on 16 vCPUs (AMD EPYC).", "pydefect, finite-size charge corrections, 11 runs: 2 to 3 s each on 4 vCPUs (AMD EPYC), summing to 32 s.", "Its runs, timed or not, include those on the perfect crystal, and the semilocal search for the defect's structures."]}}